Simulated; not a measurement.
{"formula": "Ce5Si3", "space_group": "P6_3/mcm", "property": "orbital make-up of the electronic states", "method": {"name": "r²SCAN, with Löwdin's projections of the states", "program": "our DFT code", "known_error": "In our tests on 61 crystals, our DFT code and VASP agreed within 0.05 eV on a centre and 1 point on a share nine times in ten, but another choice of orbitals often changes a share by 10 to 60% of itself, and typically moves a centre by 0.1 eV, or by 0.3 for an early metal's d and 0.7 for a metal's p."}, "notes": ["Our DFT code projects the states on free atoms' orbitals, made orthogonal by Löwdin's method, and our own script averages over energy, so counts and shares are approximate.", "A shell's centre is the mean energy of the middle 80% of its filled states, over all its element's atoms, and its marks are the means around their 10% and 90% points. Its count includes its share of the bonds, so a formally empty shell has one too.", "Energies are from the Fermi level, and states are counted down to −12 eV, or −17 for Ce 5d and Si 3p. A shell may have gaps between its marks, so its centre is a mean and needn't be a level. Weight in a distant band can pull a mark far out, and the centre too.", "Densities of states are of both spins, and are converged to about 5%, except beside narrow peaks and in dips. Those at the Fermi level are averaged over about 0.1 eV, so beside a steep edge they take in its tail.", "The rest of the states lies in shells that aren't named, such as most elements' outer s, or in no orbital, as between the atoms. Most metals' empty p shells aren't projected on, so their neighbours' counts and shares take in part of that weight.", "The d shell of Ce is wide enough to take in part of the neighbours' states, so its weight in the filled states and at the Fermi level can be too high.", "These states are calculated without spin–orbit coupling, which would split Ce 4f.", "The remaining notes are on the crystal's structure and ground state.", "A real form can lie above another if it is made at high pressure or temperature. DFT can also misrank two forms, as r²SCAN puts rutile above anatase, and hcp Co above bcc.", "r²SCAN leaves the 4f electron of trivalent Ce at the Fermi level, which can make an insulator a metal. A partly filled 4f shell has several states in r²SCAN, and a calculation can end in one that is up to 0.1 eV per atom above the lowest.", "r²SCAN can give a metal moments that are too large, or that the real one lacks, and can choose the wrong order."], "caution": "The crystal's structure or ground state is in some doubt; see the notes after the results.", "structure": {"cell": {"a": 8.953, "c": 6.308}, "sites": [["Ce", "4d", "1/3", "2/3", 0], ["Ce", "6g", 0.2761, 0, 0.25], ["Si", "6g", 0.6258, 0, 0.25]], "relaxed_in": "r²SCAN", "starting_structure": "a calculated one from the Materials Project"}, "values": {"filled_shells": {"Ce 5d": {"electrons_per_atom": 2.2, "centre_eV": -1.8, "lower_mark_eV": -5.6, "upper_mark_eV": -0.5}, "Ce 4f": {"electrons_per_atom": 1.1, "centre_eV": -0.47, "lower_mark_eV": -1.4, "upper_mark_eV": -0.1}, "Si 3p": {"electrons_per_atom": 2.9, "centre_eV": -1.71, "lower_mark_eV": -2.8, "upper_mark_eV": -0.7}}, "states_at_the_fermi_level_per_eV_per_atom": 1.13, "mean_states_per_eV_per_atom_in_ranges_from_the_fermi_level": {"−1.5 to 0 eV": 1.24, "−0.3 to 0 eV": 1.11, "0 to 0.3 eV": 1.47, "0 to 1.5 eV": 4.19}, "shares_at_the_fermi_level_percent": {"Ce 4f": 66, "Ce 5d": 27, "Si 3p": 4, "the rest": 3}, "states_at_the_fermi_level_per_eV_per_atom_of_its_element": {"Ce 5d": 0.49, "Ce 4f": 1.19, "Si 3p": 0.12}}, "ground_state": {"method": "r²SCAN", "program": "our DFT code", "energy_above_hull_meV_per_atom": 30, "magnetic_order": "ferromagnetic"}, "notes_on_the_results": {"notes": ["Within 1.5 eV of the Fermi level the density of states, per eV and atom and averaged over about 0.1 eV, is highest (8.00) at +1.35 eV. Within 1.5 eV of the Fermi level it is lowest (0.97) at −1.15 eV.", "The remaining notes are on the crystal's structure and ground state.", "The crystal lies 30 meV per atom above another structure of this formula, one from the Materials Project in space group I4/mcm."]}, "run_times": {"this_property": ["Our DFT code, r²SCAN single point with density of states (16 atoms, 150 k-points, 891-point k-mesh for the density of states, spin-polarised): 2.0 min on 16 vCPUs (AMD EPYC)."]}}